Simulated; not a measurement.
{"formula": "Bi2CoFeO6", "space_group": "P4mm", "property": "phonon spectrum", "method": {"name": "harmonic phonons by finite displacements in r²SCAN+U", "program": "Our DFT code for the forces and phonopy 4.13 for the interpolation, with our own scripts for the force constants and sums", "known_error": "In our tests of r²SCAN, 11 of 136 crystals with a measured structure had an imaginary mode, and in 7 crystals whose lowest mode was at 20i to 73i cm⁻¹, VASP's lay within 9 cm⁻¹ of it."}, "notes": ["The force constants are from frozen waves at 6 distinct wavevectors, on a superlattice that is at least 7 Å across.", "The LO–TO splitting is from Born charges and ε∞ found by perturbation theory in our DFT code with PBEsol+U, on the crystal as relaxed in PBEsol+U, with a U of 3.32 eV on Co and 3.5 eV on Fe, so the longitudinal modes and the highest frequency are less sure than the rest.", "The optical frequencies at Γ are without the shift of the longitudinal modes.", "The zone's boundary is listed only where a wave doubles the cell.", "The dispersion's lines are in the reciprocal axes of the conventional cell, and run from Γ up to the wave that doubles the primitive cell. A point with * is interpolated, which is least sure for the lowest branches, and can make a real mode imaginary. At ζ = 0 the longitudinal modes have their shift for that direction. On a superlattice under 10 Å across, a low mode with * can be off by half or more, as one was in our test of HfVGe. A mode with * that lies below the lowest calculated one may be the interpolation's own error.", "A negative frequency is an imaginary one.", "The vibrations are calculated without spin–orbit coupling, which can shift them with such heavy atoms.", "The remaining notes are on the crystal's structure and ground state.", "In our tests on oxides, the gap in r²SCAN with a U missed measured ones by 0.5 eV on average, and was about as often too wide as too narrow.", "With spin–orbit coupling a gap in r²SCAN+U is usually too narrow, so it needn't be nearer the real one than the gap without.", "r²SCAN+U can choose the wrong magnetic order, or give one to a crystal that really has none."], "caution": "Some of these results are doubtful; see the notes after them.", "values": {"has_imaginary_modes": true, "most_imaginary_frequency_cm-1": -31, "most_imaginary_at": "Z", "highest_frequency_cm-1": 746, "optical_frequencies_at_gamma_cm-1": [-31, -31, 37, 37, 104, 130, 130, 166, 166, 207, 215, 215, 226, 346, 363, 363, 371, 406, 406, 428, 515, 552, 552, 583, 583, 677, 744], "highest_longitudinal_frequency_at_gamma_cm-1": 745, "frequencies_at_zone_boundary_cm-1": {"Z": [-31, -31, -24, -24, 68, 69, 81, 81, 90, 90, 194, 194, 201, 201, 221, 229, 346, 363, 363, 371, 406, 406, 513, 521, 552, 552, 583, 583, 736, 746], "M": [-25, -25, 62, 62, 106, 114, 145, 145, 172, 185, 185, 191, 193, 229, 306, 306, 312, 312, 333, 333, 352, 352, 392, 397, 545, 559, 605, 656, 663, 709], "A": [29, 29, 41, 41, 109, 111, 164, 164, 169, 169, 172, 191, 212, 214, 309, 309, 312, 312, 333, 333, 352, 352, 392, 397, 547, 557, 610, 634, 684, 703], "X": [53, 55, 73, 76, 106, 114, 121, 147, 183, 200, 204, 209, 212, 241, 272, 296, 367, 384, 399, 409, 416, 430, 474, 502, 528, 542, 555, 583, 659, 694], "R": [53, 55, 71, 76, 115, 117, 151, 160, 162, 165, 204, 207, 216, 239, 282, 291, 370, 383, 408, 409, 416, 418, 486, 493, 528, 548, 555, 571, 671, 688]}, "dispersion_cm-1": {"(ζ, 0, 0)": {"ζ = 0": [-31, -30, 0, 0, 0, 37, 104, 130, 130, 157, 166, 168, 207, 215, 226, 235, 346, 363, 371, 387, 406, 428, 481, 515, 552, 560, 583, 595, 677, 744], "ζ = 1/4*": [36, 41, 43, 67, 84, 100, 107, 155, 169, 181, 189, 199, 224, 227, 242, 245, 353, 373, 386, 407, 419, 426, 475, 490, 541, 555, 571, 590, 668, 717], "ζ = 1/2": [53, 55, 73, 76, 106, 114, 121, 147, 183, 200, 204, 209, 212, 241, 272, 296, 367, 384, 399, 409, 416, 430, 474, 502, 528, 542, 555, 583, 659, 694]}, "(ζ, ζ, 0)": {"ζ = 0": [-31, -30, 0, 0, 0, 37, 104, 130, 130, 157, 166, 168, 207, 215, 226, 235, 346, 363, 371, 387, 406, 428, 481, 515, 552, 560, 583, 595, 677, 744], "ζ = 1/4*": [-28, 54, 54, 72, 96, 99, 146, 168, 180, 195, 198, 221, 222, 247, 265, 269, 321, 341, 349, 362, 398, 429, 482, 497, 505, 527, 588, 629, 663, 709], "ζ = 3/8*": [-38, 52, 67, 76, 91, 103, 154, 178, 180, 180, 198, 220, 224, 236, 292, 297, 302, 309, 333, 351, 357, 372, 424, 435, 536, 551, 600, 653, 657, 706], "ζ = 1/2": [-25, -25, 62, 62, 106, 114, 145, 145, 172, 185, 185, 191, 193, 229, 306, 306, 312, 312, 333, 333, 352, 352, 392, 397, 545, 559, 605, 656, 663, 709]}, "(0, 0, ζ)": {"ζ = 0": [-31, -31, 0, 0, 0, 37, 37, 104, 130, 130, 166, 166, 208, 215, 215, 237, 346, 363, 363, 371, 406, 406, 507, 517, 552, 552, 583, 583, 727, 745], "ζ = 1/4*": [-31, -31, -20, -20, 36, 56, 56, 94, 114, 114, 179, 179, 210, 210, 213, 234, 347, 363, 363, 371, 406, 406, 510, 519, 552, 552, 583, 583, 731, 746], "ζ = 1/2": [-31, -31, -24, -24, 68, 69, 81, 81, 90, 90, 194, 194, 201, 201, 221, 229, 346, 363, 363, 371, 406, 406, 513, 521, 552, 552, 583, 583, 736, 746]}}, "density_of_states": {"bin_width_cm-1": 40, "percent_of_modes": [3, 9, 8, 5, 9, 11, 6, 4, 6, 8, 5, 2, 6, 5, 4, 2, 3, 4, 1], "percent_imaginary": 1.7}, "mean_frequency_cm-1": null, "zero_point_energy_meV_per_atom": null, "vibrational_entropy_J_per_K_mol_atoms": null, "isochoric_heat_capacity_J_per_K_mol_atoms": null}, "structure": {"cell": {"a": 3.721, "c": 9.536}, "sites": [["Bi", "1a", 0, 0, 0], ["Bi", "1a", 0, 0, 0.4936], ["Co", "1b", 0.5, 0.5, 0.2123], ["Fe", "1b", 0.5, 0.5, 0.7105], ["O", "1b", 0.5, 0.5, 0.3971], ["O", "1b", 0.5, 0.5, 0.9004], ["O", "2c", 0.5, 0, 0.1383], ["O", "2c", 0.5, 0, 0.6327]], "relaxed_in": "r²SCAN+U (U = 2.3 eV on Co and 2.5 eV on Fe)", "starting_structure": "a calculated one from the Materials Project"}, "ground_state": {"method": "r²SCAN+U", "program": "our DFT code", "energy_above_hull_meV_per_atom": 34, "magnetic_order": "antiferromagnetic"}, "notes_on_the_results": {"notes": ["There are imaginary modes at 3 of the 6 wavevectors that were calculated. The lowest calculated mode is 31i cm⁻¹ at Z. It has 79% of its kinetic energy on Bi and 14% on O, and moves the atoms mostly perpendicular to c. O moves furthest. So the crystal would distort at 0 K, unless zero-point motion prevents it. Heat can make such a structure stable, which harmonic phonons can't show.", "The sums over the modes don't count as values, since they need every mode to be real. With every imaginary mode, which is 1.7% of all, taken as a real one of the same size, the sums over the zone give a mean frequency of 309 cm⁻¹, a zero-point energy of 57.5 meV per atom, and at 298 K an entropy of 24.9 and a heat capacity of 20.1 J/(K·mol of atoms).", "The forces are those of its calculated antiferromagnetic order at 0 K."]}, "run_times": {"this_property": ["Our DFT code, r²SCAN+U single point (20 atoms, 128 k-points, spin-polarised): 48 s on 4 vCPUs (AMD EPYC).", "Our DFT code, r²SCAN+U single point, 56 runs (spin-polarised): from 20 s (20 atoms, 128 k-points) to 84 s (40 atoms, 64 k-points) on 16 vCPUs, summing to 52 min.", "Our DFT code, PBEsol+U single point, 4 runs (20 atoms, spin-polarised): from 9 s (18 k-points, light settings) to 16 s (36 k-points) on 4 vCPUs (AMD EPYC), summing to 52 s.", "Our DFT code, PBEsol+U search for the lowest filling of the orbitals, 2 runs (20 atoms, 8 k-points, spin-polarised, light settings): 7 to 10 s each on 4 vCPUs (AMD EPYC).", "Our DFT code, PBEsol+U relaxation (20 atoms, 36 k-points, spin-polarised, 8 steps): 39 s on 4 vCPUs (AMD EPYC).", "Our DFT code, PBEsol+U relaxation (20 atoms, 150 k-points, spin-polarised, 2 steps): 13 s on 16 vCPUs (AMD EPYC).", "Our DFT code, PBEsol+U single point with band energies (20 atoms, 150 k-points, bands at 44 k-points, spin-polarised): 22 s on 16 vCPUs (AMD EPYC).", "Our DFT code, PBEsol+U single point with band energies (20 atoms, 150 k-points, bands at 14 k-points, spin-polarised): 35 s on 4 vCPUs (AMD EPYC).", "Our DFT code, PBEsol+U DFPT permittivity and Born charges with their ground state (20 atoms, 75 k-points, further k-points of its own for the field's response, spin-polarised): 42 s on 16 vCPUs (AMD EPYC).", "phonopy, phonon spectrum and thermal properties from given force constants (10 atoms): 2 s on 4 vCPUs (AMD EPYC).", "phonopy, phonon density of states from given force constants (10 atoms): 2 s on 4 vCPUs (AMD EPYC).", "phonopy, phonon dispersion from given force constants (10 atoms): 2 s on 4 vCPUs (AMD EPYC).", "Together these used 14 vCPU-hours."]}}